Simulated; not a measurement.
{"formula": "Dy2CdS4", "space_group": "Fd-3m", "property": "lattice thermal conductivity", "of": {"temperature_K": 300}, "method": {"name": "the phonons' Boltzmann equation with three-phonon, four-phonon and isotope scattering, and wave-like tunnelling between branches, on forces from r²SCAN+rVV10", "program": "Our DFT code, phono3py 4.13 and FourPhonon 1.3, with our own scripts for the force constants", "known_error": "In our test of r²SCAN near 300 K on 44 crystals that are bonded in three dimensions, it lay typically 13% above single crystals' measured values and 50% above polycrystals', and one in ten was off by a factor of 2."}, "notes": ["The crystal is taken as perfectly ordered, and any mixing of its elements on one kind of site, as in a solid solution, would usually lower the conductivity, and greatly if their masses differ widely.", "The conductivity is a mean over directions, for the perfect lattice as it is at 0 K, whether or not that survives to this temperature.", "The force constants were fitted to the forces in 44 randomly displaced supercells, with Born charges found by perturbation theory in our DFT code with r²SCAN.", "The strongest bonds set the cubic forces' share, which says little of a loosely held atom.", "The carriers' medians are weighted by the heat that each mode carries, and that of the free path needn't be the product of the other two. These medians follow whichever modes still carry the heat, so more scattering can raise them.", "Branches are counted from the lowest at each wavevector.", "The phonons' mesh has 729 wavevectors, and a listed mode's share of the heat is that of all its equivalent wavevectors together. The modes nearest Γ also stand for the longer waves that the mesh misses, so their shares, and those of the lowest frequencies, depend on the mesh.", "Tunnelling between branches is in the conductivity, and is left out of the shares of the heat and of the medians.", "The 4f levels of Dy, which scatter phonons and hold heat in a real crystal, are left out.", "Wavevectors q are in the reciprocal axes of the conventional cell.", "Our tests of these vibrations against measurement had no crystal with a partly filled 4f shell in the core.", "The remaining notes are on the crystal's structure and ground state.", "Dy is calculated as trivalent, with its 4f electrons held in the core, so their moment and levels are left out. Its PAW file is pslibrary's, regenerated with an added f projector that was set by agreement with VASP.", "The gap in r²SCAN+rVV10 is typically 20 to 30% too narrow, by our tests."], "values": {"conductivity_W_per_m_K": 5.5, "isotopically_pure_conductivity_W_per_m_K": 5.6, "conductivity_in_100_nm_grains_W_per_m_K": 2.5, "frequency_below_which_heat_is_carried_in_100_nm_grains_cm-1": {"50%": 46, "90%": 120}, "percent_of_heat_by_the_lowest_three_branches_in_100_nm_grains": 54, "lattice_thermal_diffusivity_mm2_per_s": 3.6, "isochoric_heat_capacity_MJ_per_m3_K": 1.54, "heat_carriers": {"median_free_path_nm": 130, "median_speed_km_per_s": 2.1, "median_lifetime_ps": 73, "percent_of_heat_capacity_that_carries_half_the_heat": 0.4}, "frequency_below_which_heat_is_carried_cm-1": {"50%": 27, "90%": 94}, "percent_of_heat_by_frequency_cm-1": {"0 to 20": 24, "20 to 40": 44, "40 to 60": 13, "60 to 80": 6, "80 to 100": 4, "100 to 120": 3, "over 120": 5}, "percent_of_heat_by_branch": {"1": 26, "2": 30, "3": 20, "4": 1, "5": 2, "6": 8, "7 to 42": 14}, "modes_that_carry_the_most_heat": [{"branch": 3, "at": "q = (1/9, 1/9, 1/9)", "equivalent_wavevectors": 8, "frequency_cm-1": 26, "speed_km_per_s": 4.5, "lifetime_ps": 130, "percent_of_heat": 11.6}, {"branch": 1, "at": "q = (1/9, 1/9, 1/9)", "equivalent_wavevectors": 8, "frequency_cm-1": 11, "speed_km_per_s": 1.9, "lifetime_ps": 390, "percent_of_heat": 5.9}, {"branch": 2, "at": "q = (1/9, 1/9, 1/9)", "equivalent_wavevectors": 8, "frequency_cm-1": 11, "speed_km_per_s": 1.9, "lifetime_ps": 390, "percent_of_heat": 5.9}, {"branch": 1, "at": "q = (2/9, 0, 0)", "equivalent_wavevectors": 6, "frequency_cm-1": 15, "speed_km_per_s": 2.2, "lifetime_ps": 350, "percent_of_heat": 5.3}, {"branch": 2, "at": "q = (2/9, 0, 0)", "equivalent_wavevectors": 6, "frequency_cm-1": 15, "speed_km_per_s": 2.2, "lifetime_ps": 350, "percent_of_heat": 5.3}, {"branch": 3, "at": "q = (2/9, 0, 0)", "equivalent_wavevectors": 6, "frequency_cm-1": 27, "speed_km_per_s": 4.1, "lifetime_ps": 89, "percent_of_heat": 4.6}, {"branch": 2, "at": "q = (2/9, 2/9, 0)", "equivalent_wavevectors": 12, "frequency_cm-1": 22, "speed_km_per_s": 2.2, "lifetime_ps": 140, "percent_of_heat": 3.5}, {"branch": 1, "at": "q = (1/3, 1/9, 1/9)", "equivalent_wavevectors": 24, "frequency_cm-1": 22, "speed_km_per_s": 2.1, "lifetime_ps": 76, "percent_of_heat": 3.3}], "heat_capacity_weighted_anharmonic_linewidth_percent_of_frequency": 1.8, "cubic_forces_at_classical_thermal_displacements_percent_of_harmonic": 20, "four_phonon_percent_of_heat_carrying_phonons_scattering": 11, "tunnelling_percent_of_conductivity": 3}, "structure": {"origin_choice": 2, "cell": {"a": 11.189}, "sites": [["Dy", "16c", 0, 0, 0], ["Cd", "8b", 0.375, 0.375, 0.375], ["S", "32e", 0.2433, 0.2433, 0.2433]], "relaxed_in": "r²SCAN+rVV10", "starting_structure": "a calculated one from the Materials Project"}, "ground_state": {"method": "r²SCAN+rVV10", "program": "our DFT code", "energy_above_hull_meV_per_atom": 16, "magnetic_order_without_4f_moments": "none"}, "notes_on_the_results": {"notes": ["The conductivity would be 13% higher without four-phonon scattering, and unchanged in the relaxation-time approximation.", "Our own correction for the longest sound waves, which phono3py's mesh samples poorly, gives 17% of the conductivity.", "The grains' walls are taken to scatter every phonon. The conductivity in grains includes 0.15 W/(m K) of tunnelling, which was calculated again with the walls' scattering added to the modes' widths.", "Tunnelling isn't calculated again for the mean values without four-phonon scattering and with one isotope of each element, but is held at 0.19 W/(m K).", "By the fitted force constants, the lowest optical mode at Γ is 43 cm⁻¹, with 85% of its kinetic energy on Dy and 15% on S; and the lowest mode of the waves that double the cell, at L, is 35 cm⁻¹, moving the atoms mostly across the wavevector, with 67% of its kinetic energy on Dy, 20% on S and 13% on Cd. Under 40 cm⁻¹ the fit can be off by tens of cm⁻¹, and can hide a weak instability. A mode can be low because its atoms are heavy, so these shares needn't show which atom is held most loosely.", "A separate calculation of its harmonic spectrum, by frozen waves, found no imaginary mode at its own wavevectors."]}, "run_times": {"this_property": ["Drawing of randomly displaced supercells: 1 s on 4 vCPUs (AMD EPYC).", "Our DFT code, r²SCAN+rVV10 single point, 48 runs: from 7 s (42 atoms, 4 k-points) to 39 s (70 atoms, 12 k-points) on 16 vCPUs (AMD EPYC), summing to 13 min.", "Our DFT code, r²SCAN DFPT permittivity and Born charges with their ground state (14 atoms, 4×4×4 k-mesh, 6×6×6 k-mesh for the field's response in a reduced basis): 2.8 min on 16 vCPUs (AMD EPYC).", "phono3py and FourPhonon, phonon Boltzmann transport with three-phonon scattering and randomly sampled four-phonon processes, after a fit of force constants to given forces (14 atoms, 729 three-phonon q-points): 92 s on 16 vCPUs (AMD EPYC).", "Together these used 4.7 vCPU-hours."]}}